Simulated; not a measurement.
{"formula": "PtAg", "space_group": "P-6m2", "property": "electric field gradients and quadrupole couplings", "method": {"name": "r²SCAN", "program": "dft", "known_error": "In our tests on 74 crystals, 83 quadrupole couplings of various elements lay typically 10% from the measured ones, and within 25% four times in five, though small ones can be far off."}, "notes": ["Spin–orbit coupling is left out, which can move the gradients at and beside Pt. In our tests it moved some heavy elements' by next to nothing, and Bi's in Bi₂Se₃ by over half."], "caution": "Some of these results are doubtful; see the notes after them.", "structure": {"cell": {"a": 2.783, "c": 4.788}, "sites": [["Pt", "1a", 0, 0, 0], ["Ag", "1d", "1/3", "2/3", 0.5]], "relaxed_in": "r²SCAN", "starting_structure": "a calculated one from the Materials Project"}, "values": {"sites": null}, "ground_state": {"method": "r²SCAN", "program": "dft", "energy_above_hull_meV_per_atom": 11, "magnetic_order": "none"}, "notes_on_the_results": {"notes": ["The gradients are for atoms at rest. Vzz is the tensor's principal value of largest size, in 10²¹ V/m², and η its asymmetry. None is given as a value, since a gradient at Pt didn't settle.", "The gradient at Pt didn't settle, since its Vzz of about +0.40 changes by 0.29 on a coarser mesh of k-points.", "Vzz at other sites: Ag −5.51.", "At another element's site that isn't called unsure, a coarser mesh of k-points may change the gradient by up to a quarter, or by 0.04 × 10²¹ V/m² where it is small.", "The remaining notes are on the crystal's structure and ground state.", "The crystal lies 11 meV per atom above another structure of this formula, one from the Materials Project in space group R-3m."]}, "run_times": {"this_property": ["r²SCAN single point with electric field gradients, 2 runs (2 atoms, 800 eV cutoff): 44 s (14,297 k-points) and 1.8 min (36,800 k-points) on 4 vCPUs."]}}